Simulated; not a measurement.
{"formula": "Bi2TiO5", "space_group": "Pnma", "property": "refractive index and optical absorption", "method": {"name": "r²SCAN by independent particles, moved to HSE06's gap, without excitons, local fields, phonons or spin–orbit coupling", "program": "dft", "known_error": "In our tests on 54 crystals with direct gaps over 1.2 eV, it missed the refractive index measured below the gap by 3% on average, while Abbe numbers were about a quarter too high, and absorption near the edge was often only half the measured."}, "notes": ["If p, d or f levels of Bi form a band edge, spin–orbit coupling mixes them, which can brighten a weak or forbidden transition, though not one that parity forbids, and can shrink the spread between polarisations.", "The onsets share the error of HSE06's gap. In our tests on 25 oxides of early transition metals to which it gave 2 to 4 eV, HSE06 missed the measured gap, mostly an edge of absorption, by 0.4 eV on average, and was usually too wide.", "Coordinates of k are in the reciprocal axes of the conventional cell.", "The remaining notes are on the crystal's structure and ground state.", "With spin–orbit coupling a gap in r²SCAN is usually too narrow, so it needn't be nearer the real one than the gap without."], "caution": "Some of these results are doubtful; see the notes after them.", "structure": {"cell": {"a": 11.313, "b": 3.913, "c": 11.049}, "sites": [["Bi", "4c", 0.0807, 0.25, 0.2168], ["Bi", "4c", 0.1386, 0.25, 0.552], ["Ti", "4c", 0.2101, 0.25, 0.8639], ["O", "4c", 0.0107, 0.25, 0.3976], ["O", "4c", 0.0609, 0.25, 0.8159], ["O", "4c", 0.2546, 0.25, 0.0293], ["O", "4c", 0.2525, 0.25, 0.3725], ["O", "4c", 0.3134, 0.25, 0.7308]], "relaxed_in": "r²SCAN", "starting_structure": "a calculated one from the Alexandria database"}, "values": {"refractive_index_at_long_wavelengths": 2.27, "electronic_permittivity": 5.15, "refractive_index_at_589_nm": 2.36, "refractive_index_at_589_nm_by_polarisation": {"along a": 2.38, "along b": 2.38, "along c": 2.31}, "birefringence_at_long_wavelengths": 0.057, "birefringence_at_589_nm": 0.068, "abbe_number": 20, "onset_of_direct_absorption_at_1_per_μm_eV": 4.1, "onset_above_band_gap_eV": 0.35, "onset_of_direct_absorption_at_10_per_μm_eV": 4.21, "direct_absorption_at_589_nm_per_μm": 0, "efficiency_of_an_ideal_solar_cell_0.5_μm_thick_by_direct_absorption_percent": 0.0}, "ground_state": {"method": "r²SCAN", "program": "dft", "energy_above_hull_meV_per_atom": 37, "magnetic_order": "none"}, "notes_on_the_results": {"notes": ["Every transition is moved up by 0.82 eV, which makes the least direct gap 4.00 eV, as in HSE06. The band gap in HSE06 is 3.74 eV, and without phonons nothing is absorbed between the two.", "The transition across r²SCAN's least direct gap, at a point near k = (0, 0.11, 0), is weak: its Kane energy 2|p|²/m is 0.21 eV, as a mean over polarisations (0.62 along a, 0.00 along b and 0.00 along c). The first transition at that point whose mean Kane energy is 1 eV or more lies 0.63 eV higher.", "Some polarisation reaches 1 per μm at 4.01 eV, and at 4.23 eV all of them do, a spread of 0.22 eV. By axis, it is first reached at 4.01 eV along a, 4.12 eV along b and 4.23 eV along c.", "Up to 11 eV, the mean ε₂, smoothed, has a peak of 8.5 at 7.4 eV.", "Spin–orbit coupling, which is left out, narrows the least direct gap by 0.33 eV, and may move the onsets by as much.", "The remaining notes are on the crystal's structure and ground state.", "Another structure of this formula, one from the Materials Project in space group Cmc2_1, lies 23 meV per atom below the crystal.", "The ground state's band edges weren't searched for again with spin–orbit coupling, so its gap with that may be too wide.", "Without spin–orbit coupling, a wide gap in r²SCAN of an oxide of Bi is typically within about 10% of the measured edge of absorption."]}, "run_times": {"this_property": ["HSE06 single point with band energies (32 atoms, 24 k-points, bands at 5 k-points): 52 s on 32 vCPUs (AMD EPYC).", "r²SCAN single point with independent-particle optics, 2 runs (32 atoms, 32 k-points): 62 s (1 k-point for the optics, 72 empty bands) and 22 min (122 empty bands) on 4 vCPUs (AMD EPYC).", "Together these used 2.0 vCPU-hours."]}}